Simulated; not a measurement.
{"series": "Interstitial H, in a stack of monoclinic HfO₂(010) between TiN(001) electrodes with 7.5 more O per nm², by its depth", "what_changes": "its depth", "about": "These values are gathered from the members' own records, and the series may have further members that aren't given here. A pair of members is compared in the methods that have both. The methods disagree on it if two put it in opposite orders, each by more than any stated margin, and it's otherwise too close to tell if one is within that margin. Signs are counted likewise. A percentage is null where the mean size is within the margin. Agreement between methods doesn't show that they're right.", "quantities": [{"quantity": "the formation energy at the electrode's Fermi level, with atoms from their elements, in eV", "methods_and_checks": ["Plane-wave PAW DFT, with waves that fade out about a cutoff of 510 eV and end at 561, a shifted 2×2×1 k-mesh and 0.2 eV of Gaussian smearing, extrapolated to none. The meta-GGA r²SCAN relaxed all the atoms, and so did the screened hybrid HSE06 for a defect that was put over 3.5 Å into the oxide. The other values, with the meta-GGA LAK's and the GGA PBEsol's, are single points on r²SCAN's structures. Each functional's last run had a search for lower electronic states, and a free spin unless a note says otherwise. A hybrid gives the oxide the widest gap of these, and is the least suited to the metal. Against 10 measured barriers for electrons, in stacks with stoichiometric interfaces, HSE06 was 1.34 eV off on average (42% of their size), mostly too low. That failed our check, as it did no better between like cases than predicting no change. Against 8 measured barriers for electrons, in stacks with oxidised interfaces, HSE06 was 0.80 eV off on average (25% of their size), mostly too low. That failed our check, as it did no better between like cases than predicting no change. A defect's shift of the barrier had the measured sign in 9 of 9 cases in HSE06, as a median over sites, though 7 of those medians were under 0.1 eV. No formation energy or size of a shift was checked. The cell is neutral, so any charge on the defect comes from the electrodes, whose Fermi level sets it. Every value is for this cell's 9.4 × 10¹³ defects per cm², with no correction to a lone defect. Inside the oxide that density favours smaller charges, lowers a positive defect's levels and raises a negative one's. No value has vibrations or temperature."], "members": [{"member": "2.1 Å from the electrode's outer plane at interface 1", "note": "The defect's forces on r²SCAN's structure reach 0.7 eV/Å in PBEsol, so a relaxation of its own would lower that energy.", "HSE06": -0.42, "LAK": -0.33, "r²SCAN": -0.4, "PBEsol": -0.74}, {"member": "6.6 Å from the electrode's outer plane at interface 1, in the monoclinic HfO₂", "note": "Its charge state is +1 in HSE06, LAK and r²SCAN.", "HSE06": 0.88, "LAK": 0.95, "r²SCAN": 0.81}, {"member": "8.4 Å from the electrode's outer plane at interface 1, in the monoclinic HfO₂", "note": "Its charge state is +1 in HSE06, LAK and r²SCAN.", "HSE06": 0.96, "LAK": 1.06, "r²SCAN": 0.89}, {"member": "10.9 Å from the electrode's outer plane at interface 1, in the monoclinic HfO₂", "note": "Its charge state is +1 in HSE06, LAK and r²SCAN.", "HSE06": 0.95, "LAK": 1.05, "r²SCAN": 0.89}, {"member": "3.9 Å inside the electrode from interface 2", "note": "It's only metastable here: a relaxation in which the atom left this region gave a lower formation energy, of about 1.23 eV in r²SCAN. The defect's forces on r²SCAN's structure reach 0.7 eV/Å in PBEsol, so a relaxation of its own would lower that energy.", "HSE06": 2.05, "LAK": 2.24, "r²SCAN": 2.1, "PBEsol": 1.78}], "agreement": {"margin": 0.05, "all methods": {"on_each_member's_sign": {"agree": 5, "disagree": 0}, "on_each_pair's_order": {"agree": 9, "disagree": 0, "too_close_to_tell": 1}}, "LAK against HSE06": {"on_each_member's_sign": {"agree": 5, "disagree": 0}, "on_each_pair's_order": {"agree": 9, "disagree": 0, "too_close_to_tell": 1}, "mean_difference": 0.11, "mean_absolute_difference_as_percent_of_the_mean_size": 10.5, "mean_absolute_difference_in_changes_between_members_as_percent_of_their_mean_size": 5.0}, "r²SCAN against HSE06": {"on_each_member's_sign": {"agree": 5, "disagree": 0}, "on_each_pair's_order": {"agree": 9, "disagree": 0, "too_close_to_tell": 1}, "mean_difference": -0.026, "mean_absolute_difference_as_percent_of_the_mean_size": 5.1, "mean_absolute_difference_in_changes_between_members_as_percent_of_their_mean_size": 6.6}, "PBEsol against HSE06": {"on_each_member's_sign": {"agree": 2, "disagree": 0}, "on_each_pair's_order": {"agree": 1, "disagree": 0}, "mean_difference": -0.295, "mean_absolute_difference_as_percent_of_the_mean_size": 23.9, "mean_absolute_difference_in_changes_between_members_as_percent_of_their_mean_size": 2.0}}}, {"quantity": "the shift of the electron barrier at the nearer interface, in eV", "methods_and_checks": ["Plane-wave PAW DFT, with waves that fade out about a cutoff of 510 eV and end at 561, a shifted 2×2×1 k-mesh and 0.2 eV of Gaussian smearing, extrapolated to none. The meta-GGA r²SCAN relaxed all the atoms, and so did the screened hybrid HSE06 for a defect that was put over 3.5 Å into the oxide. The other values, with the meta-GGA LAK's and the GGA PBEsol's, are single points on r²SCAN's structures. Each functional's last run had a search for lower electronic states, and a free spin unless a note says otherwise. A hybrid gives the oxide the widest gap of these, and is the least suited to the metal. Against 10 measured barriers for electrons, in stacks with stoichiometric interfaces, HSE06 was 1.34 eV off on average (42% of their size), mostly too low. That failed our check, as it did no better between like cases than predicting no change. Against 8 measured barriers for electrons, in stacks with oxidised interfaces, HSE06 was 0.80 eV off on average (25% of their size), mostly too low. That failed our check, as it did no better between like cases than predicting no change. A defect's shift of the barrier had the measured sign in 9 of 9 cases in HSE06, as a median over sites, though 7 of those medians were under 0.1 eV. No formation energy or size of a shift was checked. The cell is neutral, so any charge on the defect comes from the electrodes, whose Fermi level sets it. Every value is for this cell's 9.4 × 10¹³ defects per cm², with no correction to a lone defect. Inside the oxide that density favours smaller charges, lowers a positive defect's levels and raises a negative one's. No value has vibrations or temperature."], "members": [{"member": "2.1 Å from the electrode's outer plane at interface 1", "note": "The defect's forces on r²SCAN's structure reach 0.7 eV/Å in PBEsol, so a relaxation of its own would lower that energy.", "HSE06": -0.01, "LAK": -0.01, "r²SCAN": -0.01, "PBEsol": -0.01}, {"member": "3.9 Å inside the electrode from interface 2", "note": "It's only metastable here: a relaxation in which the atom left this region gave a lower formation energy, of about 1.23 eV in r²SCAN. The defect's forces on r²SCAN's structure reach 0.7 eV/Å in PBEsol, so a relaxation of its own would lower that energy.", "HSE06": -0.05, "LAK": -0.03, "r²SCAN": -0.03, "PBEsol": -0.03}], "agreement": {"margin": 0.02, "all methods": {"on_each_member's_sign": {"agree": 1, "disagree": 0, "too_close_to_tell": 1}, "on_each_pair's_order": {"agree": 0, "disagree": 0, "too_close_to_tell": 1}}, "LAK against HSE06": {"on_each_member's_sign": {"agree": 1, "disagree": 0, "too_close_to_tell": 1}, "on_each_pair's_order": {"agree": 0, "disagree": 0, "too_close_to_tell": 1}, "mean_difference": 0.01, "mean_absolute_difference_as_percent_of_the_mean_size": 33.3, "mean_absolute_difference_in_changes_between_members_as_percent_of_their_mean_size": 50.0}, "r²SCAN against HSE06": {"on_each_member's_sign": {"agree": 1, "disagree": 0, "too_close_to_tell": 1}, "on_each_pair's_order": {"agree": 0, "disagree": 0, "too_close_to_tell": 1}, "mean_difference": 0.01, "mean_absolute_difference_as_percent_of_the_mean_size": 33.3, "mean_absolute_difference_in_changes_between_members_as_percent_of_their_mean_size": 50.0}, "PBEsol against HSE06": {"on_each_member's_sign": {"agree": 1, "disagree": 0, "too_close_to_tell": 1}, "on_each_pair's_order": {"agree": 0, "disagree": 0, "too_close_to_tell": 1}, "mean_difference": 0.01, "mean_absolute_difference_as_percent_of_the_mean_size": 33.3, "mean_absolute_difference_in_changes_between_members_as_percent_of_their_mean_size": 50.0}}}]}